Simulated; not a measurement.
{"series": "The ions of LaH₃₋ₙ(OEt)ₙ, in the gas", "what_changes": "the number of H ligands that OEt replaces, n", "about": "These values are gathered from the members' own records, and the series may have further members that aren't given here. A pair of members is compared in the methods that have both. The methods disagree on it if two put it in opposite orders, each by more than any stated margin, and it's otherwise too close to tell if one is within that margin. Signs are counted likewise. A percentage is null where the mean size is within the margin. Agreement between methods doesn't show that they're right.", "quantities": [{"quantity": "the vertical ionisation energy, in eV", "methods_and_checks": ["Single points in PySCF, in a triple-zeta basis with diffuse functions (quadruple zeta for CCSD(T)), on ωB97X-D3(BJ) structures, with a shared spin–orbit shift and, unless the value is vertical, zero-point energy. A member may never have been made. The check that follows covers only the members that are marked as within it. On 24 measured vertical ionisation energies of transition metals' compounds (d⁰ and d¹⁰ halides and oxides, metallocenes and two carbonyls), ωB97M-V is off by a mean of 0.22 eV (2.3%), which passes the limit of 5% that was set beforehand, as do its trends."], "members": [{"member": "LaH3", "ωB97M-V": 9.11, "PBE0-D3(BJ)": 8.78, "r²SCAN-D4": 8.6, "B2GP-PLYP-D3(BJ)": 8.99, "CCSD(T)": 9.01}, {"member": "LaH(OEt)2", "ωB97M-V": 8.29, "PBE0-D3(BJ)": 7.94, "r²SCAN-D4": 7.66, "B2GP-PLYP-D3(BJ)": 8.01, "CCSD(T)": 8.12}, {"member": "La(OEt)3", "ωB97M-V": 9.03, "PBE0-D3(BJ)": 8.42, "r²SCAN-D4": 7.95, "B2GP-PLYP-D3(BJ)": 9.11}], "agreement": {"margin": 0.05, "all methods": {"on_each_member's_sign": {"agree": 3, "disagree": 0}, "on_each_pair's_order": {"agree": 2, "disagree": 1}}, "PBE0-D3(BJ) against ωB97M-V": {"on_each_member's_sign": {"agree": 3, "disagree": 0}, "on_each_pair's_order": {"agree": 3, "disagree": 0}, "mean_difference": -0.43, "mean_absolute_difference_as_percent_of_the_mean_size": 4.9, "mean_absolute_difference_in_changes_between_members_as_percent_of_their_mean_size": 34.1}, "r²SCAN-D4 against ωB97M-V": {"on_each_member's_sign": {"agree": 3, "disagree": 0}, "on_each_pair's_order": {"agree": 3, "disagree": 0}, "mean_difference": -0.74, "mean_absolute_difference_as_percent_of_the_mean_size": 8.4, "mean_absolute_difference_in_changes_between_members_as_percent_of_their_mean_size": 69.5}, "B2GP-PLYP-D3(BJ) against ωB97M-V": {"on_each_member's_sign": {"agree": 3, "disagree": 0}, "on_each_pair's_order": {"agree": 2, "disagree": 1}, "mean_difference": -0.107, "mean_absolute_difference_as_percent_of_the_mean_size": 1.8, "mean_absolute_difference_in_changes_between_members_as_percent_of_their_mean_size": 43.9}, "CCSD(T) against ωB97M-V": {"on_each_member's_sign": {"agree": 2, "disagree": 0}, "on_each_pair's_order": {"agree": 1, "disagree": 0}, "mean_difference": -0.135, "mean_absolute_difference_as_percent_of_the_mean_size": 1.6, "mean_absolute_difference_in_changes_between_members_as_percent_of_their_mean_size": 8.5}}}, {"quantity": "the adiabatic ionisation energy, in eV", "methods_and_checks": ["Single points in PySCF, in a triple-zeta basis with diffuse functions (quadruple zeta for CCSD(T)), on ωB97X-D3(BJ) structures, with a shared spin–orbit shift and, unless the value is vertical, zero-point energy. A member may never have been made. Each ion has the lowest form that any start reached. Other isomers weren't searched for, and may lie lower. The check that follows covers only the members that are marked as within it. On 23 measured adiabatic ionisation energies of transition metals' compounds (small oxides, carbonyls, Cp compounds and three monofluorides), ωB97M-V is off by a mean of 0.22 eV (2.9%), which passes the limit of 5% that was set beforehand, as do its trends."], "members": [{"member": "LaH3", "note": "LaH3⁺ has 1 new H–H contact at a bonding distance (0.77 Å). So this value isn't comparable with an intact ion's.", "ωB97M-V": 6.59, "PBE0-D3(BJ)": 6.5, "r²SCAN-D4": 6.47, "B2GP-PLYP-D3(BJ)": 6.43, "CCSD(T)": 6.52}, {"member": "LaH(OEt)2", "note": "LaH(OEt)2⁺ has 1 new O–H contact at a bonding distance (0.97 Å). So this value isn't comparable with an intact ion's.", "ωB97M-V": 6.85, "PBE0-D3(BJ)": 6.69, "r²SCAN-D4": 6.7, "B2GP-PLYP-D3(BJ)": 6.7, "CCSD(T)": 6.79}, {"member": "La(OEt)3", "ωB97M-V": 8.07, "PBE0-D3(BJ)": 7.92, "r²SCAN-D4": 7.79, "B2GP-PLYP-D3(BJ)": 8.15}], "agreement": {"margin": 0.05, "all methods": {"on_each_member's_sign": {"agree": 3, "disagree": 0}, "on_each_pair's_order": {"agree": 3, "disagree": 0}}, "PBE0-D3(BJ) against ωB97M-V": {"on_each_member's_sign": {"agree": 3, "disagree": 0}, "on_each_pair's_order": {"agree": 3, "disagree": 0}, "mean_difference": -0.133, "mean_absolute_difference_as_percent_of_the_mean_size": 1.9, "mean_absolute_difference_in_changes_between_members_as_percent_of_their_mean_size": 4.7}, "r²SCAN-D4 against ωB97M-V": {"on_each_member's_sign": {"agree": 3, "disagree": 0}, "on_each_pair's_order": {"agree": 3, "disagree": 0}, "mean_difference": -0.183, "mean_absolute_difference_as_percent_of_the_mean_size": 2.6, "mean_absolute_difference_in_changes_between_members_as_percent_of_their_mean_size": 10.8}, "B2GP-PLYP-D3(BJ) against ωB97M-V": {"on_each_member's_sign": {"agree": 3, "disagree": 0}, "on_each_pair's_order": {"agree": 3, "disagree": 0}, "mean_difference": -0.0767, "mean_absolute_difference_as_percent_of_the_mean_size": 1.8, "mean_absolute_difference_in_changes_between_members_as_percent_of_their_mean_size": 16.2}, "CCSD(T) against ωB97M-V": {"on_each_member's_sign": {"agree": 2, "disagree": 0}, "on_each_pair's_order": {"agree": 1, "disagree": 0}, "mean_difference": -0.065, "mean_absolute_difference_as_percent_of_the_mean_size": 1.0, "mean_absolute_difference_in_changes_between_members_as_percent_of_their_mean_size": 3.8}}}, {"quantity": "the adiabatic electron affinity, in eV", "methods_and_checks": ["Single points in PySCF, in a triple-zeta basis with diffuse functions (quadruple zeta for CCSD(T)), on ωB97X-D3(BJ) structures, with a shared spin–orbit shift and, unless the value is vertical, zero-point energy. A member may never have been made. Each ion has the lowest form that any start reached. Other isomers weren't searched for, and may lie lower. The check that follows covers only the members that are marked as within it. On 36 measured adiabatic electron affinities of transition metals' compounds (mostly oxides and carbonyls, with only two halides), ωB97M-V is off by a mean of 0.20 eV (9.8%), which passes the limit of 12% that was set beforehand, as do its trends."], "members": [{"member": "LaH3", "ωB97M-V": 0.72, "PBE0-D3(BJ)": 0.86, "r²SCAN-D4": 0.91, "B2GP-PLYP-D3(BJ)": 0.81, "CCSD(T)": 0.85}, {"member": "LaH(OEt)2", "ωB97M-V": 0.43, "PBE0-D3(BJ)": 0.58, "r²SCAN-D4": 0.59, "B2GP-PLYP-D3(BJ)": 0.53, "CCSD(T)": 0.58}, {"member": "La(OEt)3", "ωB97M-V": 0.35, "PBE0-D3(BJ)": 0.51, "r²SCAN-D4": 0.51, "B2GP-PLYP-D3(BJ)": 0.46}], "agreement": {"margin": 0.05, "all methods": {"on_each_member's_sign": {"agree": 3, "disagree": 0}, "on_each_pair's_order": {"agree": 3, "disagree": 0}}, "PBE0-D3(BJ) against ωB97M-V": {"on_each_member's_sign": {"agree": 3, "disagree": 0}, "on_each_pair's_order": {"agree": 3, "disagree": 0}, "mean_difference": 0.15, "mean_absolute_difference_as_percent_of_the_mean_size": 30.0, "mean_absolute_difference_in_changes_between_members_as_percent_of_their_mean_size": 5.4}, "r²SCAN-D4 against ωB97M-V": {"on_each_member's_sign": {"agree": 3, "disagree": 0}, "on_each_pair's_order": {"agree": 3, "disagree": 0}, "mean_difference": 0.17, "mean_absolute_difference_as_percent_of_the_mean_size": 34.0, "mean_absolute_difference_in_changes_between_members_as_percent_of_their_mean_size": 8.1}, "B2GP-PLYP-D3(BJ) against ωB97M-V": {"on_each_member's_sign": {"agree": 3, "disagree": 0}, "on_each_pair's_order": {"agree": 3, "disagree": 0}, "mean_difference": 0.1, "mean_absolute_difference_as_percent_of_the_mean_size": 20.0, "mean_absolute_difference_in_changes_between_members_as_percent_of_their_mean_size": 5.4}, "CCSD(T) against ωB97M-V": {"on_each_member's_sign": {"agree": 2, "disagree": 0}, "on_each_pair's_order": {"agree": 1, "disagree": 0}, "mean_difference": 0.14, "mean_absolute_difference_as_percent_of_the_mean_size": 24.3, "mean_absolute_difference_in_changes_between_members_as_percent_of_their_mean_size": 6.9}}}, {"quantity": "the peak of the total cross section for ionisation by electrons, in Å²", "methods_and_checks": ["The binary-encounter-Bethe (BEB) model, on PySCF's Hartree–Fock orbitals with its threshold moved to DFT's ionisation energy, or on G₀W₀'s levels from ωB97X-D3(BJ). Both have core potentials beyond Ne. On 1 measured peak cross section of a transition metal's compound, BEB on Hartree–Fock's levels is off by 0.30 Å² (2.0%), but that is too few to judge."], "members": [{"member": "LaH3", "BEB on Hartree–Fock's levels": 8.28, "BEB on G₀W₀'s levels": 8.7}, {"member": "LaH(OEt)2", "BEB on Hartree–Fock's levels": 19.8, "BEB on G₀W₀'s levels": 22.7}, {"member": "La(OEt)3", "BEB on Hartree–Fock's levels": 26.5, "BEB on G₀W₀'s levels": 30.3}], "agreement": {"BEB on G₀W₀'s levels against BEB on Hartree–Fock's levels": {"on_each_member's_sign": {"agree": 3, "disagree": 0}, "on_each_pair's_order": {"agree": 3, "disagree": 0}, "mean_difference": 2.37, "mean_absolute_difference_as_percent_of_the_mean_size": 13.0, "mean_absolute_difference_in_changes_between_members_as_percent_of_their_mean_size": 18.6}}}, {"quantity": "the mean static electronic polarisability, in Å³", "methods_and_checks": ["ωB97M-V without its VV10 term, in PySCF, with all electrons in x2c-TZVPPall and diffuse functions. The polarisability is the electronic part alone, from the dipole in small static fields. The check that follows covers only the members that are marked as within it. On 16 measured polarisabilities (of hydrides, halides, three metallocenes and OsO4), ωB97M-V is off by a mean of 0.31 Å³ (3.6%), which passes the limit of 6% that was set beforehand, as do its trends."], "members": [{"member": "LaH3", "ωB97M-V": 9.23}, {"member": "LaH(OEt)2", "ωB97M-V": 16.8}, {"member": "La(OEt)3", "ωB97M-V": 20.1}]}]}